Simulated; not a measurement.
{"material": "amorphous Sb₄₃S₅₇", "nominal_atomic_percent": {"S": 57.0, "Sb": 43.0}, "how_its_cells_were_made": "A learned potential (a NEP) cooled 6 melts of about 100 atoms (starting temperature 1200 K) at 0.7 K/ps, under 0.3 GPa, and another, PET-MAD, annealed them. VASP, in r²SCAN+rVV10 without spin, then relaxed each glass's atoms and volume at 0 K. The melts were cooled under a load, which was chosen to bring six trial glasses near their measured densities. So fast a quench leaves more disorder than a real glass has, and the composition may really crystallise or unmix.", "cells": 6, "density": {"method": "The volume that VASP's r²SCAN+rVV10 gave after the learned potential's quench.", "known_error": "It was about 4% under the measured density in 32 chalcogenide glasses and films.", "g_per_cm3": 4.19}, "thermal_conductivity": {"method": "Calculated by the harmonic theory of Allen and Feldman, in r²SCAN+rVV10 without spin, by our plane-wave PAW DFT code. That relaxed each cell's atoms again at its volume, to 0.003 eV/Å, and found its force constants by perturbation theory, at 300 eV and Γ. They were interpolated to 4×4×4 wavevectors, with the long-ranged forces of the Born charges. A mode's diffusivity sums its couplings to the others by the heat flux, and we gave that sum's delta function a Gaussian's standard deviation of 0.44 to 0.47 meV, which is four spacings of the lower half of the modes. The modes have Bose–Einstein statistics, and the structure is frozen at every temperature. Anharmonicity, the long free paths of sound waves, any electrons' heat and a film's interfaces are left out.", "known_error": "It usually reads low, and it failed its check on changes. For about 35 chalcogenide glasses and films at room temperature, it gave a median of about 0.75 of the measured value, and 0.6 to 1.15 for eight in ten. Most bulk selenides read about 0.7, as did Ge₂Sb₂Te₅, the best-measured film, while one laboratory's films and two Te-rich glasses mostly read high. It followed the changes among bulk Ge–Ga–Se glasses, but among like tellurides it did worse than assuming none. Other temperatures are unchecked, and many such glasses soften or crystallise below 600 K.", "numerical_tests": "In tests on about ten chalcogenide cells, another k-point moved the value at 300 K by up to 4%, and the recommended 500 eV by about 1% at most. Leaving out the Born charges' forces lowered it by 2 to 6%. VASP's force constants, with our own sum, gave 7% more in one cell. Twice the atoms moved GeSe₂'s by −1 ± 3%.", "at_300_k_w_per_m_k": 0.205, "its_standard_error_over_the_cells": 0.003, "by_cell_at_300_k_w_per_m_k": {"1": 0.219, "2": 0.202, "3": 0.196, "4": 0.208, "5": 0.204, "6": 0.2}, "thermal_diffusivity_at_300_k_mm2_per_s": 0.149, "by_temperature_w_per_m_k": {"100 K": 0.161, "150 K": 0.183, "200 K": 0.195, "250 K": 0.201, "300 K": 0.205, "400 K": 0.209, "500 K": 0.211, "600 K": 0.212}}, "minimum_thermal_conductivity": {"method": "Cahill and Pohl's formula, for comparison, with the speeds of sound from Voigt's averages of VASP's r²SCAN+rVV10 elastic constants. For those a learned potential proposed how the ions follow a strain.", "known_error": "It reads high. For about 35 chalcogenides, the value at 300 K was a median 1.3 times the measured one, and 1.1 to 2.1 for eight in ten. Such cells' Young's moduli average about 14% under the measured ones, so the speeds are probably a little low.", "longitudinal_and_transverse_speeds_km_per_s": [2.47, 1.35], "at_300_k_w_per_m_k": 0.31, "at_high_temperature_w_per_m_k": 0.31}, "thermodynamics": {"method": "Our harmonic sums over the same r²SCAN+rVV10 modes of our DFT code, at constant volume.", "known_error": "They weren't checked against measurements. They leave out anharmonicity, expansion, the glass transition and the configurational entropy.", "heat_capacity_j_per_g_k": {"100 K": 0.224, "150 K": 0.276, "200 K": 0.304, "250 K": 0.319, "300 K": 0.329, "400 K": 0.339, "500 K": 0.344, "600 K": 0.347}, "vibrational_entropy_at_300_k_j_per_k_and_mole_of_atoms": 37.8, "zero_point_energy_mev_per_atom": 31.1}, "vibrations": {"method": "Our sums over the same harmonic r²SCAN+rVV10 modes and Allen–Feldman diffusivities of our DFT code, with the cells pooled. A participation ratio is 1 where all atoms share a mode's energy equally.", "known_error": "They weren't checked against measurements. In four cells of various glasses, VASP's wavenumbers agreed within about 5 cm⁻¹ (root mean square). So small a cell describes the lowest band poorly, and overstates a localised mode's participation ratio.", "columns": ["per cent of the modes", "their mean diffusivity in mm²/s", "per cent of the conductivity at 300 K", "their mean participation ratio at Γ", "per cent of the infrared intensity at Γ, by the Born charges of every cell"], "by_wavenumber_per_cm": {"0 to 20": [1.8, 0.551, 7.3, 0.29, 0.1], "20 to 40": [6.9, 0.35, 17.4, 0.38, 0.9], "40 to 60": [9.7, 0.242, 16.8, 0.38, 1.5], "60 to 80": [9.1, 0.177, 11.5, 0.37, 2.1], "80 to 100": [8.3, 0.137, 8.1, 0.37, 2.5], "100 to 120": [7.9, 0.117, 6.5, 0.36, 3.9], "120 to 140": [7.3, 0.088, 4.5, 0.29, 5.2], "140 to 160": [6.0, 0.074, 3.1, 0.22, 6.8], "160 to 180": [3.6, 0.062, 1.5, 0.14, 5.1], "180 to 200": [1.4, 0.053, 0.5, 0.08, 3.7], "200 to 220": [1.0, 0.044, 0.3, 0.05, 2.7], "220 to 240": [2.7, 0.079, 1.4, 0.09, 10.7], "240 to 260": [4.4, 0.097, 2.7, 0.16, 13.8], "260 to 280": [6.2, 0.109, 4.2, 0.22, 15.3], "280 to 300": [7.4, 0.118, 5.4, 0.26, 12.5], "300 to 320": [6.9, 0.112, 4.7, 0.24, 7.7], "320 to 340": [6.0, 0.092, 3.3, 0.21, 3.8], "340 to 360": [3.1, 0.035, 0.6, 0.09, 1.7], "360 to 380": [0.2, 0.007, 0.0, 0.04, 0.1]}}, "dielectric_response": {"method": "Perturbation theory in r²SCAN+rVV10 by our DFT code, on one shifted k-point, with the ions' part from the harmonic modes at Γ. One soft mode can dominate that part in a cell, so these are medians over every cell.", "known_error": "These weren't checked against measurements, and defect levels in a quenched cell's gap can inflate them. In 99 chalcogenide cells the electronic constant was a median 6% above that of a method in VASP, and the static one 9%. In cells 1, 2 and 6, the program warned that the k-points may be too few for this response.", "electronic_dielectric_constant": 8.8, "static_dielectric_constant": 21.0, "mean_born_charges_e": {"S": -2.17, "Sb": 2.86}}, "run_times": ["r²SCAN+rVV10 relaxation, perturbation theory with a field and Allen–Feldman sums in our DFT code, 6 runs (98 to 102 atoms): 600 to 778 s each on 16 vCPUs (AMD EPYC)."]}